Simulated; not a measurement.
{"formula": "La2PdGe", "space_group": "P2_1/m", "property": "orbital make-up of the electronic states", "method": {"name": "r²SCAN, with Löwdin's projections of the states", "program": "our DFT code", "known_error": "In our tests on 61 crystals, our DFT code and VASP agreed within 0.05 eV on a centre and 1 point on a share nine times in ten, but another choice of orbitals often changes a share by 10 to 60% of itself, and typically moves a centre by 0.1 eV, or by 0.3 for an early metal's d and 0.7 for a metal's p."}, "notes": ["Our DFT code projects the states on free atoms' orbitals, made orthogonal by Löwdin's method, and our own script averages over energy, so counts and shares are approximate.", "A shell's centre is the mean energy of the middle 80% of its filled states, over all its element's atoms, and its marks are the means around their 10% and 90% points. Its count includes its share of the bonds, so a formally empty shell has one too.", "Energies are from the Fermi level, and states are counted down to −12 eV, or −17 for La 5d, Ge 4s and Ge 4p. A shell may have gaps between its marks, so its centre is a mean and needn't be a level. Weight in a distant band can pull a mark far out, and the centre too.", "Densities of states are of both spins, and are converged to about 5%, except beside narrow peaks and in dips. Those at the Fermi level are averaged over about 0.1 eV, so beside a steep edge they take in its tail.", "The rest of the states lies in shells that aren't named, such as most elements' outer s, or in no orbital, as between the atoms. Most metals' empty p shells aren't projected on, so their neighbours' counts and shares take in part of that weight.", "The d shell of La is wide enough to take in part of the neighbours' states, so its weight in the filled states and at the Fermi level can be too high.", "The f shell of La is empty in the free atom, so its count is mixed in from other states, and its weight in the filled states and at the Fermi level depends much on the projection."], "values": {"filled_shells": {"La 5d": {"electrons_per_atom": 2.0, "centre_eV": -2.0, "lower_mark_eV": -5.3, "upper_mark_eV": -0.4}, "La 4f": {"electrons_per_atom": 0.2, "centre_eV": -1.58, "lower_mark_eV": -3.8, "upper_mark_eV": -0.2}, "Pd 4d": {"electrons_per_atom": 9.2, "centre_eV": -3.29, "lower_mark_eV": -3.7, "upper_mark_eV": -2.5}, "Ge 4s": {"electrons_per_atom": 1.4, "centre_eV": -8.12, "lower_mark_eV": -8.3, "upper_mark_eV": -5.4}, "Ge 4p": {"electrons_per_atom": 3.0, "centre_eV": -1.79, "lower_mark_eV": -3.6, "upper_mark_eV": -0.5}}, "states_at_the_fermi_level_per_eV_per_atom": 0.37, "mean_states_per_eV_per_atom_in_ranges_from_the_fermi_level": {"−1.5 to 0 eV": 0.74, "−0.3 to 0 eV": 0.46, "0 to 0.3 eV": 0.67, "0 to 1.5 eV": 0.93}, "shares_at_the_fermi_level_percent": {"La 5d": 52, "Ge 4p": 19, "La 4f": 8, "Pd 4d": 6, "Ge 4s": 1, "the rest": 14}, "states_at_the_fermi_level_per_eV_per_atom_of_its_element": {"La 5d": 0.39, "La 4f": 0.057, "Pd 4d": 0.088, "Ge 4s": 0.017, "Ge 4p": 0.29}}, "structure": {"cell": {"a": 6.127, "b": 4.494, "c": 8.376, "beta": 110.48}, "sites": [["La", "2e", 0.2255, 0.25, 0.417], ["La", "2e", 0.2339, 0.25, 0.9419], ["Pd", "2e", 0.6432, 0.25, 0.7892], ["Ge", "2e", 0.6706, 0.25, 0.2964]], "relaxed_in": "r²SCAN", "starting_structure": "a calculated one from the Alexandria database"}, "ground_state": {"method": "r²SCAN", "program": "our DFT code", "energy_above_hull_meV_per_atom": 47, "magnetic_order": "none"}, "notes_on_the_results": {"notes": ["Within 1.5 eV of the Fermi level the density of states, per eV and atom and averaged over about 0.1 eV, is highest (1.31) at +0.85 eV. It stays above half of that from +0.18 to +1.38 eV. Within 1.5 eV of the Fermi level it is lowest (0.37) at the Fermi level."]}, "run_times": {"this_property": ["Our DFT code, r²SCAN single point with density of states (8 atoms, 240 k-points, 1,620-point k-mesh for the density of states): 42 s on 16 vCPUs (AMD EPYC)."]}}